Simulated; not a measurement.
{"formula": "Cs3SbO3", "space_group": "P2_13", "property": "piezoelectric response", "method": {"name": "r²SCAN+rVV10, from the Berry phases and stresses of strained cells, the Born charges and the vibrations at Γ, at 0 K, with the response to a field in r²SCAN", "program": "dft", "known_error": "In our tests of r²SCAN on three crystals like wurtzite, d₃₃ was 2 to 20% from the measured one, and a soft crystal's coefficients, or those whose electrons' and atoms' parts largely cancel, can be much further off."}, "notes": ["The coefficients are the independent ones of one domain, in Voigt's notation, with x along a and y in the plane of a and b. e is for a held strain, and d for a free crystal. Both change sign in the inverted crystal.", "The values leave out spin–orbit coupling.", "The remaining notes are on the crystal's structure and ground state.", "The gap in r²SCAN+rVV10 is typically 20 to 30% too narrow, by our tests."], "caution": "Some of these results are doubtful; see the notes after them.", "structure": {"cell": {"a": 9.078}, "sites": [["Cs", "4a", 0.02, 0.02, 0.02], ["Cs", "4a", 0.2736, 0.2736, 0.2736], ["Cs", "4a", 0.7779, 0.7779, 0.7779], ["Sb", "4a", 0.5046, 0.5046, 0.5046], ["O", "12b", 0.0057, 0.2062, 0.4595]], "relaxed_in": "r²SCAN+rVV10", "starting_structure": "a measured one from the Crystallography Open Database"}, "values": {"largest_longitudinal_e_C_per_m2": 0.05, "largest_longitudinal_d_pC_per_N": 2.2, "largest_shear_d_pC_per_N": 3.7, "size_of_hydrostatic_d_pC_per_N": 0.0, "largest_longitudinal_g_mV_m_per_N": 31.2, "largest_thickness_coupling_k2_percent": 0.1, "largest_shear_thickness_coupling_k2_percent": 0.3, "largest_clamped_film_e31f_C_per_m2": 0.05, "largest_harvesting_figure_GPa": 0.03, "e_C_per_m2": {"e14": 0.05}, "d_pC_per_N": {"d14": 3.7}, "elastic_constants_GPa": {"C11": 28.3, "C12": 19.8, "C44": 12.5}}, "ground_state": {"method": "r²SCAN+rVV10", "program": "dft", "energy_above_hull_meV_per_atom": 0, "magnetic_order": "none"}, "notes_on_the_results": {"notes": ["The longitudinal e is largest in size along [111], at +0.05 C/m². Of that, 0.00 comes from the electrons with the atoms held, and +0.05 from the atoms' shifts, which follow the vibration at 271 cm⁻¹ (93% O, by kinetic energy).", "A plate's most nearly longitudinal thickness vibration has a coupling k² of up to 0.1%, with the plate's normal along [111]. Along it, the static permittivity with the cell held is 7.8, and the stiffness against stretching is 39 GPa. A shear thickness vibration's k² is up to 0.3%, with the normal along (x, y, z) = (0.71, 0.00, 0.71). Its motion is along (x, y, z) = (0.00, 1.00, 0.00), with an e of 0.05 C/m² in size and a stiffness at zero field of 12.5 GPa. The static permittivity along that normal is 7.8.", "In a film that its substrate holds in the plane, the transverse coefficient e₃₁,f, which is the charge on its faces for a stretch in the plane, is up to 0.05 C/m² in size, with the film's normal along [001]. The harvesting figure e₃₁,f²/ε is under 0.1 GPa.", "In size, the largest longitudinal d is 2.2 pC/N, along [111]. The largest voltage coefficient g of a plate with electrodes on its faces, which is d over the free crystal's permittivity, both along its normal, is 31.2 mV m/N, along [111]. The largest shear coefficient of any cut is 3.7 pC/N in size, with the field along [001], and the shear in the plane normal to the field. The crystal isn't polar, so an equal pressure on all sides gives no polarisation.", "No total e here reaches 0.1 C/m², and two programs' values can differ by 0.02 C/m², so e and the figures that follow from it are rough.", "The remaining notes are on the crystal's structure and ground state.", "Learned potentials relaxed some other structures of this formula and put them higher, and DFT didn't calculate them, so one may still be lower."]}, "run_times": {"this_property": ["r²SCAN+rVV10 finite-difference Γ-point phonons with their ground state (28 atoms, 3×3×3 k-mesh): 3.5 min on 16 vCPUs (AMD EPYC).", "r²SCAN DFPT permittivity and Born charges with their ground state (28 atoms, 3×3×3 k-mesh, further k-points of its own for the field's response): 22 s on 16 vCPUs (AMD EPYC).", "r²SCAN+rVV10 single point with Berry-phase polarisation (28 atoms, 3×3×3 k-mesh): 20 s on 4 vCPUs (AMD EPYC).", "r²SCAN+rVV10 single point with Berry-phase polarisation, 2 runs (28 atoms, 3×3×3 k-mesh): 16 to 17 s each on 16 vCPUs (AMD EPYC).", "Together these used 71 vCPU-minutes."]}}